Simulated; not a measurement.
{"formula": "CuSc2SbO6", "space_group": "R3", "property": "Mössbauer parameters", "of": {"nucleus": "121Sb"}, "method": {"name": "r²SCAN", "program": "dft", "known_error": "In our tests its isomer shifts missed 16 measured ones by 0.5 mm/s on average, and its quadrupole couplings missed 83 measured ones of various elements, three of them Sb's, by 10% in the median."}, "notes": ["The parameters are for atoms at rest. Velocities are for the γ ray of 37.13 keV. The coupling is eQVzz, for the ground level's tabulated quadrupole moment Q of −543 mb (Stone, IAEA, INDC(NDS)-0833, 2021).", "The isomer shift is against InSb, from the density at the nucleus by a straight line that is fitted to the measured shifts of 16 sites. In our tests that line put InSb itself at +0.47 mm/s, and not at zero. How well it ranks similar crystals hasn't been tested.", "Spin–orbit coupling is left out, which can move the gradients at and beside Sb. In our tests it moved some heavy elements' by next to nothing, and Bi's in Bi₂Se₃ by over half.", "The remaining notes are on the crystal's structure and ground state.", "r²SCAN binds monovalent Cu in oxides too weakly against divalent Cu and the metal, by about 0.1 eV for each Cu atom in our test against measurement. So it makes Cu₂O unstable against CuO and Cu, though the real one is stable.", "r²SCAN puts Cu's and Ag's filled d levels too high, so such a compound's gap is typically 0.8 to 1.5 eV too narrow, and can close."], "structure": {"cell": {"a": 5.327, "c": 14.612}, "sites": [["Cu", "3a", 0, 0, 0], ["Sc", "3a", 0, 0, 0.2355], ["Sc", "3a", 0, 0, 0.7454], ["Sb", "3a", 0, 0, 0.4379], ["O", "9b", 0.0045, 0.3464, 0.1673], ["O", "9b", 0.0233, 0.7262, 0.3453]], "relaxed_in": "r²SCAN", "starting_structure": "a calculated one from the Alexandria database"}, "values": {"sites": {"Sb": {"isomer_shift_mm_per_s": 7.53, "quadrupole_coupling_mm_per_s": -1.09, "Vzz_1e21_V_per_m2": 2.48, "asymmetry": 0, "Vzz_axis": "along c"}}}, "ground_state": {"method": "r²SCAN", "program": "dft", "energy_above_hull_meV_per_atom": 103, "magnetic_order": "none"}, "notes_on_the_results": {"notes": ["By Löwdin's projections, Sb's valence shell holds 1.00 s and 1.81 p electrons, of which the p orbital along the axis of Vzz holds 0.59 electrons, and the two across it 0.61 each on average. These counts move charge from anions to cations, so they compare only between sites with like neighbours, and to about 0.03 electron. In our tests an imbalance of under 0.2 electron followed the gradient poorly. In a few test crystals an s electron was worth about −19 mm/s of shift, and a p electron +1."]}, "run_times": {"this_property": ["r²SCAN single point with electric field gradients (10 atoms, 7×7×7 k-mesh): 19 s on 4 vCPUs (Intel Xeon).", "r²SCAN single point (10 atoms, 7×7×7 k-mesh): 22 s on 4 vCPUs (AMD EPYC).", "Together these used 2.7 vCPU-minutes."]}}